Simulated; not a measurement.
{"formula": "Cs2MgV3F12", "space_group": "C2/m", "property": "band gap", "method": {"name": "HSE06, without phonons or spin–orbit coupling", "program": "dft", "known_error": "In our tests HSE06 and r²SCAN disagreed on which magnets are half-metals, as on Co₂MnSi and Co₂FeSi, and we have no test of one spin's gap against measurement."}, "notes": ["HSE06 exaggerates a metal's splitting of the spins, and can make a half-metal of one that really has no such gap, or no moments.", "The calculation keeps the crystal's symmetry, so it could miss a gap that needs orbitals or charges to order, or atoms to pair.", "The remaining notes are on the crystal's structure and ground state.", "r²SCAN+U can choose the wrong magnetic order, or give one to a crystal that really has none.", "With a U, an order of the d orbitals can distort a crystal far more than it really does."], "caution": "The crystal's structure or ground state is in some doubt; see the notes after the results.", "values": {"band_gap_eV": 0.0, "gap_of_one_spin_eV": 7.96, "sizes_of_the_largest_moments_within_atomic_spheres_μB": {"V": 1.9}}, "structure": {"cell": {"a": 12.713, "b": 7.361, "c": 7.36, "beta": 124.54}, "sites": [["Cs", "4i", 0.3724, 0, 0.6298], ["Mg", "2a", 0, 0, 0], ["V", "2c", 0, 0, 0.5], ["V", "4e", 0.25, 0.25, 0], ["F", "4i", 0.0629, 0, 0.3171], ["F", "4i", 0.3188, 0, 0.076], ["F", "8j", 0.1235, 0.1915, 0.6761], ["F", "8j", 0.1253, 0.193, 0.071]], "relaxed_in": "r²SCAN+U (U = 1 eV on V)", "starting_structure": "a calculated one from the Alexandria database"}, "ground_state": {"method": "r²SCAN+U", "program": "dft", "energy_above_hull_meV_per_atom": 3, "band_gap_eV": 0.0, "magnetic_order": "ferromagnetic", "kind_of_order_is_decided_in_this_method": false}, "notes_on_the_results": {"notes": ["The bands touch, cross or nearly do, so any gap is under 0.05 eV.", "The band edges aren't followed once the gap has closed, so how far the bands overlap or have crossed is unknown.", "It is a half-metal in HSE06: the minority spin has a gap of 7.96 eV, with the Fermi level about 6.2 eV above the gap's lower edge.", "In r²SCAN+U it is a half-metal too.", "The remaining notes are on the crystal's structure and ground state.", "The crystal's structure is within 0.1 Å of space group R-3m.", "The crystal's relaxation began in space group R-3m with 18 atoms in the primitive cell, and didn't keep that symmetry.", "The magnetic order is undecided, since an order that lay near or below parallel spins in rougher runs has no final run on this structure.", "The ground state's Fermi level lies about 0.2 eV above a gap of about 0.5 eV, with 1 electron between them for every 18 atoms, and about 0.3 eV below a gap of about 1.3 eV, with 2 holes between them for every 18 atoms.", "The crystal comes out as a metal with its U, which suits insulators: a U favours moments, and an order of charges or orbitals that would open a gap can be missed."]}, "run_times": {"this_property": ["HSE06 single point with band energies, 2 runs (18 atoms, 60 k-points, bands at 7 k-points, spin-polarised): 84 s to 2.2 min each on 16 vCPUs.", "PBEsol+U single point, 2 runs (18 atoms, 2×2×2 k-mesh, spin-polarised): 11 to 13 s each on 4 vCPUs (Intel Xeon).", "PBEsol+U search for the lowest filling of the orbitals (18 atoms, 2×2×2 k-mesh, spin-polarised, light settings): 5.6 min on 4 vCPUs (Intel Xeon).", "Together these used 81 vCPU-minutes."]}}